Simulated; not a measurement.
{"formula": "Na3Ag5F8", "space_group": "R-3m", "property": "spin–orbit splittings at the band edges", "method": {"name": "r²SCAN with spin–orbit coupling", "program": "dft", "known_error": "In our tests on 11 semiconductors with no atom heavier than tellurium, r²SCAN's split-off energies were typically 5% under the measured ones (in Carrier and Wei, arXiv:cond-mat/0403409), while its gaps are usually too narrow, and its spin splittings have had only one test against measurement (Sakano et al., arXiv:1205.3005)."}, "notes": ["The bands, and so the gap, were made self-consistent with spin–orbit coupling, with no atom moved.", "The crystal has an inversion, which with time reversal keeps every level twofold, so no band's spins are split.", "The remaining notes are on the crystal's structure and ground state.", "r²SCAN puts Cu's and Ag's filled d levels too high, so such a compound's gap is typically 1 to 2 eV too narrow, and can close."], "structure": {"cell": {"a": 6.643, "c": 17.372}, "sites": [["Na", "9d", 0.5, 0, 0.5], ["Ag", "3a", 0, 0, 0], ["Ag", "3b", 0, 0, 0.5], ["Ag", "9e", 0.5, 0, 0], ["F", "6c", 0, 0, 0.2419], ["F", "18h", 0.1593, 0.8407, 0.0907]], "relaxed_in": "r²SCAN", "starting_structure": "a calculated one from the Alexandria database"}, "values": {"r²SCAN_gap_without_the_coupling_eV": 0.52, "r²SCAN_gap_with_the_coupling_eV": 0.48, "valence_top_at": "Γ", "conduction_bottom_at": "Γ", "valence_spin_splitting_meV": 0, "valence_spin_splitting_coefficient_α_eV_Å": 0, "conduction_spin_splitting_meV": 0, "conduction_spin_splitting_coefficient_α_eV_Å": 0}, "ground_state": {"method": "r²SCAN", "program": "dft", "energy_above_hull_meV_per_atom": 20, "magnetic_order": "none"}, "notes_on_the_results": {"notes": ["Without the coupling, neither edge is a threefold level that lies clear of the other bands, so no split-off energy is given."]}, "run_times": {"this_property": ["r²SCAN+SOC single point with band energies (16 atoms, 4×4×4 k-mesh, with a search for the band edges over many further k-points): 14 s on 16 vCPUs (Intel Xeon)."]}}